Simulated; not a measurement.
{"formula": "MnPd4Sn", "space_group": "C2/m", "property": "altermagnetism and spin splitting", "method": {"name": "r²SCAN", "program": "dft", "known_error": "Its classing of a given order agreed with a second analysis for all 137 antiferromagnets in our tests, so it is as sure as the calculated order and structure."}, "notes": ["The values leave out spin–orbit coupling.", "The remaining notes are on the crystal's structure and ground state.", "r²SCAN can give a metal moments that are too large, or that the real one lacks, and can choose the wrong order."], "structure": {"cell": {"a": 8.998, "b": 3.794, "c": 5.812, "beta": 108.23}, "sites": [["Mn", "2a", 0, 0, 0], ["Pd", "4i", 0.3346, 0, 0.1631], ["Pd", "4i", 0.3398, 0, 0.6739], ["Sn", "2c", 0, 0, 0.5]], "relaxed_in": "r²SCAN", "starting_structure": "a calculated one from the Alexandria database"}, "values": {"is_altermagnet": false, "largest_spin_moment_within_a_sphere_μB": 4.15}, "ground_state": {"method": "r²SCAN", "program": "dft", "energy_above_hull_meV_per_atom": 57, "magnetic_order": "antiferromagnetic"}, "notes_on_the_results": {"notes": ["In the calculated order, spins are parallel out to 3.79 Å, and opposed in all of the Mn–Mn pairs at 4.88 Å and in none at 5.81 Å. The real crystal's pattern can be another.", "It isn't an altermagnet, since a translation takes one spin's atoms to the other's, which makes the two spins' bands the same at every k-point. None of the orders that were searched is one."]}}